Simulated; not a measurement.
{"formula": "Cs2SrU2S7", "space_group": "I4/mmm", "property": "refractive index and optical absorption", "method": {"name": "r²SCAN+rVV10 by independent particles, moved to HSE06's gap, without excitons, local fields, phonons or spin–orbit coupling", "program": "dft", "known_error": "We have no test on magnets, and in our tests on 54 other crystals with direct gaps over 1.2 eV, it missed the refractive index measured below the gap by 3% on average."}, "notes": ["In a magnet one shift for all transitions is crude, and those within an ion's own shell, which colour many such crystals, are missing. With uranium, spin–orbit coupling could lower the edge by anything from almost nothing to about 1.2 eV, and no value from this spectrum is corrected for that. If p, d or f levels of uranium form a band edge, spin–orbit coupling mixes them, which can brighten a weak or forbidden transition, though not one that parity forbids, and can shrink the spread between polarisations. r²SCAN+rVV10 misplaces the f levels of uranium, so the transitions from or to them are unreliable.", "Spin–orbit coupling, which is left out, splits a partly filled f shell, and may change the gap and this spectrum markedly.", "The onsets share the error of HSE06's gap. We have no test on such magnets, and in our tests on four magnetic dioxides of actinides HSE06 missed the measured gap by 0.3 eV on average.", "The remaining notes are on the crystal's structure and ground state.", "A partly filled 5f shell has several states in r²SCAN, and a calculation can end in one that is up to 0.1 eV per atom above the lowest, with another gap and another ranking of the magnetic orders.", "The ground state's moments on uranium are the spins alone, without the orbital moments that spin–orbit coupling brings. The real moments on uranium, and their order, may be quite different, or they may vanish.", "r²SCAN puts the filled 5f levels of uranium too high and the empty ones too low, so the real gap may be much wider than r²SCAN's.", "With spin–orbit coupling a gap in r²SCAN+rVV10 is usually too narrow, so it needn't be nearer the real one than the gap without.", "r²SCAN+rVV10 can choose the wrong magnetic order, or give one to a crystal that really has none."], "caution": "The crystal's structure or ground state is in some doubt; see the notes after the results.", "values": {"refractive_index_at_long_wavelengths": 2.45, "electronic_permittivity": 5.99, "refractive_index_at_589_nm": 2.93, "refractive_index_at_589_nm_by_polarisation": {"across c": 2.95, "along c": 2.89}, "birefringence_at_long_wavelengths": 0.08, "birefringence_at_589_nm": 0.065, "abbe_number": null, "onset_of_direct_absorption_at_1_per_μm_eV": 2.06, "onset_above_band_gap_eV": 0.08, "onset_of_direct_absorption_at_10_per_μm_eV": 2.34, "direct_absorption_at_589_nm_per_μm": 0.91, "efficiency_of_an_ideal_solar_cell_0.5_μm_thick_by_direct_absorption_percent": 19.6}, "structure": {"cell": {"a": 5.208, "c": 27.178}, "sites": [["Cs", "4e", 0, 0, 0.185], ["Sr", "2a", 0, 0, 0], ["U", "4e", 0, 0, 0.4055], ["S", "2b", 0, 0, 0.5], ["S", "4e", 0, 0, 0.315], ["S", "8g", 0, 0.5, 0.0826]], "relaxed_in": "r²SCAN+rVV10", "starting_structure": "a calculated one from the Alexandria database"}, "ground_state": {"method": "r²SCAN+rVV10", "program": "dft", "energy_above_hull_meV_per_atom": 39, "magnetic_order": "antiferromagnetic", "kind_of_order_is_decided_in_this_method": false}, "notes_on_the_results": {"notes": ["Every transition is moved up by 0.79 eV, which makes the least direct gap 1.98 eV, as in HSE06. That is also its band gap.", "The transition across r²SCAN+rVV10's least direct gap is forbidden or nearly so: its Kane energy 2|p|²/m is under 0.01 eV. The first transition at that point whose mean Kane energy is 1 eV or more lies 0.56 eV higher.", "Some polarisation reaches 1 per μm at 2.02 eV, and at 2.26 eV all of them do, a spread of 0.24 eV. By axis, it is first reached at 2.02 eV across c and 2.26 eV along c. In between, the strongest absorption falls back to 1.1 per μm, at 2.12 eV.", "Up to 9 eV, the mean ε₂, smoothed by 0.1 eV, has 5 peaks, of which the lowest in energy and the most prominent are 5.1 at 2.5 eV, 4.8 at 3.8 eV, 4.5 at 5.1 eV and 6.8 at 6.1 eV.", "Light of 589 nm lies above the direct gap, so the index there is the real part of a complex one, which we haven't tested and which can change fast with the wavelength. The mean index doesn't rise from 656 nm to 486, where it is 2.77 and 2.73, so it has no Abbe number.", "Sunlight (AM1.5G) offers 15.1 mA/cm² above the band gap of 1.98 eV, of which a film 500 nm thick on a mirror, with no reflection at its front, absorbs 12.7. With only the radiative loss of a perfect absorber with that gap, a film's efficiency would be 19.6%.", "The remaining notes are on the crystal's structure and ground state.", "Its orders lie further apart than couplings of spins could put them, mostly by their fillings of the 5f orbitals, so the order is in doubt."]}, "run_times": {"this_property": ["HSE06 single point with band energies, 2 runs (24 atoms, 15 k-points, bands at 6 k-points, spin-polarised): 5.5 to 8.8 min each on 32 vCPUs.", "PBEsol+U single point, 2 runs (24 atoms, 6 k-points, spin-polarised): 18 to 21 s each on 4 vCPUs (AMD EPYC).", "PBEsol+U search for the lowest filling of the orbitals (24 atoms, 6 k-points, spin-polarised, light settings): 40 s on 4 vCPUs (Intel Xeon).", "r²SCAN+rVV10 single point with independent-particle optics, 2 runs (24 atoms, 75 k-points, spin-polarised): 46 s (1 k-point for the optics, 96 empty bands) and 19 min (186 empty bands, k·p interpolation between the k-points) on 16 vCPUs (AMD EPYC).", "Together these used 13 vCPU-hours."]}}